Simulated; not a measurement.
{"material": "amorphous SiO₂/largely crystalline HfO₂ with an oxide layer of 50% Sc and 50% V", "family": "dipole layers between amorphous silica and largely crystalline hafnia", "design": {"dopant": "Sc", "codopant": "V", "share": 50}, "added_cations_1e14_per_cm2": {"Sc": 3.63, "V": 3.63}, "method": "Learned potentials made this structure. NEP89 quenched the two films, and PET-MAD relaxed them, and then, with every mass set to 25 u, melted the middle of the stack at 5000 K, held it at 3200 K for 4.5 ps, cooled it to 1400 K in 9 ps and then to 100 K, and relaxed it. r²SCAN at 500 eV (PAW, Γ point, dipole correction) then relaxed it for up to 12 steps, towards 0.12 eV/Å. Atoms tagged 0 stayed where the potentials put them, and those tagged 2 moved as one body. The undoped stacks' and crystalline oxides' values were calculated beforehand in the DFT code, with the same PAW files. A threshold shift is the vacuum step of a blank, which is the same stack with a layer of HfO₂, less this stack's.", "check_against_measurements": "This method missed its check: for six elements, differences between mean shifts were 0.32 V off, where 0.25 was allowed and predicting no change gives 0.44. That supports a large change's direction, and not its size. The other quantities are unchecked. Measured with Sc alone, in other stacks: −0.05 V for a whole film of its oxide, with fixed charge taken out (Adachi et al., ECS Transactions 11(4), 157, 2007). No measured shift was compared for V.", "limits": "There is no silicon channel, gate metal or fixed charge, and the layer was put at the interface by hand. The potentials have no explicit long-range electrostatics. PET-MAD's energies favour large dipoles more than r²SCAN's do, so it probably exaggerates differences between layers. The slab's free faces can set its gap. The melt's height is fixed by an assumed volume for each oxide, which the added thickness mostly repeats.", "note": "This is one small glass. Its step scatters from glass to glass by 0.6 to 1.2 V, depending on the layer, so only the mean of many is a prediction. A state's shares are as the DFT code divides it among the atoms, and another division would give other shares.", "zero_of_the_shifts": "The blank only adds HfO₂ to HfO₂, which should shift nothing, yet its vacuum step lies 0.26 ± 0.05 V from that of the stack with no layer, for an unknown cause. So the zero of these shifts is unsure by about that much, and those from the blank were mostly more negative than the measured ones. This layer's mean shift is negative from the blank and positive from the stack with no layer, so the calculation doesn't show which way it moves a threshold.", "threshold_shift_of_all_cells_V": {"mean": -0.174, "standard_error": 0.071, "cells": 126, "mean_from_the_stack_with_no_layer": 0.092}, "left_out_of_the_mean_because": "the gap was under 0.2 eV", "r2SCAN": {"vacuum_step_hafnia_less_silica_eV": -3.308, "slab_gap_eV": 0.105, "highest_filled_state_shares": {"O": 0.96, "Si": 0.03, "Hf": 0.0, "V": 0.0, "Sc": 0.01}, "lowest_empty_state_shares": {"O": 0.22, "Si": 0.0, "Hf": 0.03, "V": 0.75, "Sc": 0.0}, "threshold_shift_V": 1.969, "largest_force_left_eV_per_angstrom": 0.109, "dopants": {"Sc": {"effective_coordination_number": 4.72, "oxygen_bond_angstrom": 2.05, "share_of_its_oxygens_on_Si": 0.35, "share_of_its_oxygens_on_Hf": 0.65}, "V": {"effective_coordination_number": 4.22, "oxygen_bond_angstrom": 1.746, "share_of_its_oxygens_on_Si": 0.06, "share_of_its_oxygens_on_Hf": 0.72}}, "Si_O_Si_bridges": 42, "oxygens_on_one_Si": 12, "O_O_bonds": 0}, "structure_from_the_learned_potentials": {"cell_angstrom": [10.5, 10.5, 30.0], "elements": "O Si O O O O Si O O O Si O O O Si O O Si O Si O Si O O O Si O Si Si O Si Si O O O O Si O O O O O Si O O O O O Si Si Si Si O O O O O O O O Si O O Si Si Si O O Si O Si O Hf O O O Hf Hf Hf O O O Hf Hf O O O Hf Hf O O Hf O O O O Hf O O Hf Hf Hf O O O O O O Hf O Hf O O O O O Hf O Hf Hf O Hf O Hf O O O O O O Hf O Hf O O O O O Hf Hf O O O O V V O V Sc O O Sc O O O O O Sc O V Sc O O O O O O O", "tags": "101011110110010110111010100010111101110000100001001010100100000101101100222222211122122112121111122112221122211121212121212121212211221212111211111111111111111111111111", "positions_angstrom": [[6.988, 1.301, 11.71], [9.276, 6.598, 9.115], [1.288, 10.201, 10.483], [2.996, 5.014, 5.398], [8.172, 3.327, 10.623], [10.204, 9.186, 14.861], [6.266, 2.866, 15.539], [10.28, 10.077, 12.547], [1.563, 6.036, 7.129], [8.592, 6.119, 10.482], [0.143, 0.55, 11.25], [9.256, 2.443, 7.683], [2.486, 1.594, 9.123], [7.883, 10.149, 13.572], [8.118, 1.306, 7.572], [9.244, 0.785, 10.497], [4.249, 5.544, 13.366], [5.619, 5.34, 8.669], [3.675, 0.666, 11.311], [2.744, 0.314, 10.083], [4.379, 6.662, 15.864], [3.418, 9.474, 7.652], [0.972, 3.865, 14.503], [8.483, 7.932, 8.597], [5.252, 0.244, 13.369], [4.455, 5.193, 6.101], [5.246, 6.572, 5.739], [1.819, 4.564, 6.466], [6.765, 0.789, 13.231], [4.248, 5.209, 7.759], [3.95, 1.112, 12.822], [0.982, 3.528, 10.612], [10.311, 6.015, 17.191], [8.05, 5.096, 12.67], [0.328, 7.123, 9.062], [6.502, 6.633, 14.239], [9.235, 9.245, 13.529], [2.427, 4.091, 10.915], [0.644, 3.569, 8.97], [4.739, 2.2, 7.815], [10.146, 8.079, 6.688], [4.772, 8.794, 7.077], [8.011, 6.29, 13.775], [6.522, 4.073, 8.15], [7.016, 1.912, 6.538], [3.622, 9.763, 9.255], [6.17, 6.789, 8.197], [8.783, 7.68, 13.298], [5.922, 2.996, 7.059], [5.887, 7.631, 6.824], [7.912, 1.719, 10.446], [8.675, 8.676, 7.171], [2.652, 0.503, 13.645], [8.685, 10.321, 7.22], [0.767, 2.049, 11.384], [0.257, 4.085, 6.363], [2.465, 3.141, 6.987], [10.364, 4.466, 11.368], [2.119, 8.528, 7.506], [7.323, 1.287, 8.987], [10.026, 3.853, 7.816], [3.101, 0.407, 6.919], [5.366, 3.873, 5.799], [5.124, 5.81, 14.662], [0.922, 7.451, 7.568], [3.694, 1.533, 16.934], [6.66, 7.187, 19.764], [9.201, 5.213, 8.217], [8.775, 4.706, 11.276], [5.291, 5.136, 10.227], [3.167, 1.871, 7.667], [7.318, 8.254, 6.334], [9.794, 2.502, 23.072], [8.439, 9.506, 24.533], [3.189, 6.002, 24.542], [8.439, 6.001, 24.534], [9.807, 6.001, 23.065], [7.138, 4.249, 24.171], [9.807, 9.503, 23.064], [1.86, 2.48, 20.686], [7.12, 2.441, 20.669], [4.501, 7.106, 18.749], [1.892, 7.751, 24.172], [7.144, 7.752, 24.164], [6.463, 4.659, 20.048], [8.381, 0.766, 22.582], [5.989, 2.504, 24.6], [8.644, 4.896, 16.846], [8.333, 7.919, 20.482], [3.131, 4.244, 22.591], [8.397, 7.788, 16.509], [1.884, 0.754, 24.179], [7.02, 9.457, 20.994], [4.385, 4.4, 18.827], [9.326, 6.001, 20.882], [5.697, 8.823, 17.197], [1.616, 10.195, 15.036], [0.737, 2.502, 24.602], [5.66, 4.249, 22.787], [2.949, 0.715, 20.311], [0.319, 2.584, 19.308], [4.555, 6.002, 23.07], [0.411, 4.249, 22.789], [5.999, 6.007, 24.592], [7.843, 9.259, 18.705], [9.658, 2.579, 20.934], [3.143, 7.754, 22.588], [5.659, 0.756, 22.788], [4.542, 2.503, 23.079], [1.645, 9.195, 20.454], [3.524, 8.038, 17.07], [1.988, 7.238, 18.35], [6.0, 9.5, 24.594], [1.966, 8.33, 15.774], [5.67, 7.754, 22.776], [9.597, 9.8, 20.727], [7.138, 0.755, 24.171], [1.754, 6.057, 20.682], [4.554, 9.504, 23.072], [0.395, 5.957, 19.16], [3.18, 2.505, 24.56], [3.072, 7.606, 20.286], [8.382, 4.243, 22.583], [8.272, 4.133, 20.595], [0.748, 6.005, 24.596], [6.142, 0.636, 19.217], [3.188, 9.505, 24.544], [4.302, 2.473, 20.914], [0.411, 0.756, 22.788], [3.13, 0.766, 22.593], [2.968, 4.291, 20.453], [2.63, 2.682, 16.416], [1.886, 4.249, 24.178], [8.431, 2.504, 24.551], [3.129, 0.117, 16.372], [0.421, 7.753, 22.779], [7.788, 10.49, 16.264], [8.394, 7.754, 22.578], [5.634, 9.161, 19.38], [7.929, 0.667, 20.342], [4.286, 9.461, 20.975], [0.747, 9.499, 24.595], [10.028, 7.839, 19.28], [6.787, 5.527, 17.634], [5.66, 5.706, 18.906], [0.336, 9.561, 19.38], [6.906, 2.022, 14.309], [7.423, 9.04, 17.033], [0.039, 7.903, 16.528], [4.253, 2.668, 12.875], [8.739, 5.556, 15.043], [5.52, 2.602, 19.397], [3.734, 1.608, 18.565], [0.328, 1.265, 15.444], [9.341, 4.355, 18.914], [5.181, 1.994, 16.43], [1.491, 4.217, 18.951], [4.157, 4.385, 11.753], [0.183, 9.586, 17.628], [1.024, 2.896, 15.737], [9.02, 1.448, 16.718], [5.707, 4.337, 15.249], [1.172, 0.722, 19.191], [3.613, 9.35, 18.74], [9.118, 1.347, 18.678], [10.239, 3.254, 16.908], [4.25, 5.972, 20.959], [7.622, 3.024, 16.53]]}, "structure_after_r2SCAN": {"cell_angstrom": [10.5, 10.5, 30.0], "elements": "O Si O O O O Si O O O Si O O O Si O O Si O Si O Si O O O Si O Si Si O Si Si O O O O Si O O O O O Si O O O O O Si Si Si Si O O O O O O O O Si O O Si Si Si O O Si O Si O Hf O O O Hf Hf Hf O O O Hf Hf O O O Hf Hf O O Hf O O O O Hf O O Hf Hf Hf O O O O O O Hf O Hf O O O O O Hf O Hf Hf O Hf O Hf O O O O O O Hf O Hf O O O O O Hf Hf O O O O V V O V Sc O O Sc O O O O O Sc O V Sc O O O O O O O", "tags": "101011110110010110111010100010111101110000100001001010100100000101101100222222211122122112121111122112221122211121212121212121212211221212111211111111111111111111111111", "positions_angstrom": [[7.131, 1.31, 11.692], [9.276, 6.598, 9.115], [1.381, 10.281, 10.574], [2.996, 5.014, 5.398], [8.169, 3.396, 10.635], [10.393, 9.435, 14.787], [6.518, 3.166, 15.436], [10.273, 10.345, 12.514], [1.563, 6.036, 7.129], [8.564, 6.164, 10.476], [0.225, 0.716, 11.199], [9.256, 2.443, 7.683], [2.486, 1.594, 9.123], [7.943, 10.276, 13.673], [8.118, 1.306, 7.572], [9.377, 0.952, 10.359], [4.378, 5.802, 13.356], [5.619, 5.34, 8.669], [3.831, 0.749, 11.271], [2.827, 0.355, 10.098], [4.625, 6.969, 15.821], [3.418, 9.474, 7.652], [1.257, 4.145, 14.305], [8.483, 7.932, 8.597], [5.357, 0.496, 13.425], [4.455, 5.193, 6.101], [5.246, 6.572, 5.739], [1.819, 4.564, 6.466], [6.894, 0.956, 13.24], [4.248, 5.209, 7.759], [4.083, 1.308, 12.746], [1.021, 3.64, 10.586], [10.596, 6.36, 17.104], [8.154, 5.219, 12.698], [0.328, 7.123, 9.062], [6.687, 6.904, 14.161], [9.342, 9.456, 13.501], [2.451, 4.252, 10.877], [0.644, 3.569, 8.97], [4.739, 2.2, 7.815], [10.146, 8.079, 6.688], [4.772, 8.794, 7.077], [8.178, 6.512, 13.683], [6.522, 4.073, 8.15], [7.016, 1.912, 6.538], [3.622, 9.763, 9.255], [6.17, 6.789, 8.197], [8.96, 7.89, 13.205], [5.922, 2.996, 7.059], [5.887, 7.631, 6.824], [7.979, 1.784, 10.396], [8.675, 8.676, 7.171], [2.761, 0.765, 13.58], [8.685, 10.321, 7.22], [0.866, 2.187, 11.399], [0.257, 4.085, 6.363], [2.465, 3.141, 6.987], [10.384, 4.551, 11.344], [2.119, 8.528, 7.506], [7.323, 1.287, 8.987], [10.026, 3.853, 7.816], [3.101, 0.407, 6.919], [5.366, 3.873, 5.799], [5.316, 6.088, 14.596], [0.922, 7.451, 7.568], [3.959, 1.85, 16.809], [7.002, 7.53, 19.65], [9.201, 5.213, 8.217], [8.795, 4.768, 11.271], [5.331, 5.183, 10.238], [3.167, 1.871, 7.667], [7.318, 8.254, 6.334], [10.144, 2.876, 22.942], [8.789, 9.88, 24.403], [3.538, 6.376, 24.413], [8.789, 6.376, 24.404], [10.157, 6.375, 22.936], [7.487, 4.624, 24.042], [10.156, 9.878, 22.934], [2.189, 2.828, 20.558], [7.455, 2.811, 20.518], [4.834, 7.52, 18.665], [2.242, 8.126, 24.043], [7.494, 8.127, 24.034], [6.78, 4.999, 19.896], [8.73, 1.14, 22.453], [6.339, 2.878, 24.471], [8.94, 5.225, 16.749], [8.66, 8.284, 20.345], [3.48, 4.619, 22.462], [8.643, 8.124, 16.415], [2.234, 1.128, 24.05], [7.354, 9.821, 20.877], [4.684, 4.78, 18.685], [9.67, 6.374, 20.751], [5.976, 9.217, 17.081], [1.794, 10.476, 14.998], [1.086, 2.876, 24.472], [6.009, 4.624, 22.658], [3.3, 1.052, 20.158], [0.647, 2.939, 19.203], [4.904, 6.377, 22.94], [0.761, 4.624, 22.66], [6.349, 6.382, 24.462], [8.147, 9.615, 18.583], [9.996, 2.97, 20.822], [3.493, 8.129, 22.458], [6.008, 1.13, 22.658], [4.892, 2.878, 22.949], [1.963, 9.549, 20.331], [3.807, 8.413, 16.954], [2.325, 7.589, 18.285], [6.35, 9.875, 24.464], [2.206, 8.622, 15.704], [6.019, 8.128, 22.646], [9.93, 10.17, 20.59], [7.487, 1.129, 24.041], [2.083, 6.407, 20.594], [4.904, 9.878, 22.942], [0.727, 6.314, 19.063], [3.53, 2.879, 24.431], [3.394, 7.968, 20.18], [8.731, 4.618, 22.454], [8.588, 4.503, 20.471], [1.097, 6.38, 24.467], [6.463, 1.004, 19.098], [3.538, 9.88, 24.414], [4.643, 2.853, 20.775], [0.76, 1.131, 22.659], [3.479, 1.14, 22.463], [3.295, 4.64, 20.326], [2.898, 2.988, 16.266], [2.236, 4.624, 24.049], [8.781, 2.878, 24.422], [3.384, 0.422, 16.28], [0.771, 8.127, 22.65], [8.106, 10.864, 16.202], [8.744, 8.129, 22.449], [5.957, 9.527, 19.265], [8.247, 1.031, 20.215], [4.624, 9.821, 20.86], [1.096, 9.874, 24.465], [10.353, 8.221, 19.125], [7.064, 5.9, 17.517], [5.953, 6.077, 18.788], [0.666, 9.93, 19.239], [7.118, 2.272, 14.22], [7.7, 9.403, 16.915], [0.285, 8.22, 16.435], [4.363, 2.866, 12.784], [8.976, 5.875, 14.966], [5.85, 2.971, 19.239], [4.024, 1.983, 18.44], [0.564, 1.589, 15.378], [9.665, 4.69, 18.803], [5.462, 2.288, 16.349], [1.808, 4.58, 18.842], [4.16, 4.603, 11.744], [0.54, 9.954, 17.489], [1.298, 3.223, 15.569], [9.31, 1.841, 16.604], [5.92, 4.622, 15.174], [1.508, 1.066, 19.064], [3.923, 9.752, 18.648], [9.462, 1.699, 18.57], [10.52, 3.641, 16.73], [4.6, 6.324, 20.82], [7.873, 3.367, 16.427]]}, "run_times": ["melt and quench of 2 cells with the learned potential PET-MAD, 64 runs (168 atoms): 1,994 to 5,073 s each on 4 vCPUs (AMD EPYC, Intel Xeon).", "r²SCAN relaxation, 128 runs (168 atoms): 128 to 999 s each on 16 vCPUs (AMD EPYC, Intel Xeon).", "HSE06 single point, 4 runs (168 atoms): 721 to 1,553 s each on 16 vCPUs (AMD EPYC, Intel Xeon)."]}